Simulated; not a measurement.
{"formula": "Li2PtI6", "space_group": "R-3", "property": "spin–orbit splittings at the band edges", "method": {"name": "r²SCAN with spin–orbit coupling", "program": "dft", "known_error": "In our tests on 11 semiconductors with no atom heavier than tellurium, r²SCAN's split-off energies were typically 5% under the measured ones (in Carrier and Wei, arXiv:cond-mat/0403409), while its gaps are usually too narrow, and its spin splittings have had only one test against measurement (Sakano et al., arXiv:1205.3005)."}, "notes": ["The bands, and so the gap, were made self-consistent with spin–orbit coupling, with no atom moved.", "The crystal has an inversion, which with time reversal keeps every level twofold, so no band's spins are split.", "Coordinates of k are in the reciprocal axes of the conventional cell.", "The remaining notes are on the crystal's structure and ground state.", "In our tests on compounds of Rh, Ir, Pd, Pt or Au with oxygen or a halogen, the gap in r²SCAN+rVV10 was typically 30 to 50% narrower than HSE06's, which may itself be too wide.", "With spin–orbit coupling a gap in r²SCAN+rVV10 is usually too narrow, so it needn't be nearer the real one than the gap without."], "caution": "Some of these results are doubtful; see the notes after them.", "values": {"r²SCAN_gap_without_the_coupling_eV": 1.27, "r²SCAN_gap_with_the_coupling_eV": 0.98, "valence_top_at": "Γ", "conduction_bottom_at": "near k = (0.36, −0.22, 1)", "valence_spin_splitting_meV": 0, "valence_spin_splitting_coefficient_α_eV_Å": 0, "conduction_spin_splitting_meV": 0, "conduction_spin_splitting_coefficient_α_eV_Å": 0}, "structure": {"cell": {"a": 7.084, "c": 19.697}, "sites": [["Li", "6c", 0, 0, 0.3303], ["Pt", "3a", 0, 0, 0], ["I", "18f", 0.0098, 0.313, 0.0802]], "relaxed_in": "r²SCAN+rVV10", "starting_structure": "a calculated one, made by putting other elements into a structure from the Materials Project or the Crystallography Open Database and relaxing it with the learned potential PET-OMat"}, "ground_state": {"method": "r²SCAN+rVV10", "program": "dft", "energy_above_hull_meV_per_atom": 0, "magnetic_order": "none"}, "notes_on_the_results": {"notes": ["Without the coupling, the valence edge at Γ has three levels within 142 meV. With it, the second pair of levels there lies 107 meV lower than the first, and the third 470 meV lower. The closest fit to one threefold level has a split-off energy of 402 meV. That doesn't count as a value, since without the coupling another level lies only 155 meV beyond them, and may be among those pairs.", "Without the coupling, the conduction edge isn't a threefold level that lies clear of the other bands, so it gets no split-off energy."]}, "run_times": {"this_property": ["r²SCAN single point, 2 runs (9 atoms): 9 s (50 k-points) and 16 s (162 k-points) on 4 vCPUs (Intel Xeon).", "r²SCAN single point with band energies, 2 runs (9 atoms, 50 k-points): 15 s (bands at 40 k-points) and 17 s (bands at 41 k-points) on 4 vCPUs (Intel Xeon).", "r²SCAN+SOC single point with band energies (9 atoms, 50 k-points, with a search for the band edges over many further k-points): 11 s on 16 vCPUs (AMD EPYC).", "Together these used 6.7 vCPU-minutes."]}}